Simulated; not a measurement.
{"formula": "RbBiF6", "space_group": "R-3", "property": "phonon spectrum", "method": {"name": "harmonic phonons by finite displacements in r²SCAN", "program": "The DFT code for the forces and phonopy 4.13 for the interpolation, with our own scripts for the force constants and sums", "known_error": "In our tests of r²SCAN on insulators without moments, the highest optical frequency at Γ, without any longitudinal shift, was typically 1.3% from the measured one (91 crystals) and the entropy at 298 K 1.2% (62), with nine in ten within about 6 and 4%, but one soft polar mode was 30% too low."}, "notes": ["The force constants are from frozen waves at 6 distinct wavevectors, on a superlattice that is at least 13 Å across.", "The LO–TO splitting is from Born charges and ε∞ found by perturbation theory with r²SCAN.", "The optical frequencies at Γ are without the shift of the longitudinal modes.", "The sums over the modes are given whether or not the crystal survives to each temperature, and leave out anharmonicity and thermal expansion.", "An instability between the calculated wavevectors could be missed, as could a weak one to a uniform strain.", "The Debye temperature is that of a Debye spectrum with the same mean frequency, and can lie far from the usual one, which rests on the sound waves.", "The dispersion's lines are in the reciprocal axes of the conventional cell, and run from Γ up to the wave that doubles the primitive cell. A point with * is interpolated, which is least sure for the lowest branches, and can make a real mode imaginary. At ζ = 0 the longitudinal modes have their shift for that direction.", "Wavevectors q are in the reciprocal axes of the conventional cell.", "The vibrations are calculated without spin–orbit coupling, which can shift them with such heavy atoms.", "The remaining notes are on the crystal's structure and ground state.", "The gap of a halide in r²SCAN is typically 25 to 35% too narrow, by our tests."], "values": {"has_imaginary_modes": false, "highest_frequency_cm-1": 582, "optical_frequencies_at_gamma_cm-1": [74, 74, 78, 92, 92, 92, 146, 156, 156, 189, 189, 216, 216, 237, 237, 512, 512, 543, 543, 548, 553], "highest_longitudinal_frequency_at_gamma_cm-1": 582, "frequencies_at_zone_boundary_cm-1": {"q = (0, 1/2, 1)": [30, 40, 48, 56, 67, 80, 81, 84, 96, 139, 142, 159, 200, 205, 230, 232, 235, 235, 508, 526, 540, 553, 559, 562], "q = (1/2, 0, 1/2)": [39, 44, 55, 55, 66, 69, 82, 95, 99, 139, 150, 163, 189, 211, 218, 223, 241, 242, 507, 515, 543, 547, 553, 580], "q = (0, 0, 3/2)": [47, 47, 50, 61, 61, 74, 80, 80, 100, 140, 145, 145, 210, 210, 231, 231, 232, 234, 524, 524, 547, 547, 554, 556]}, "dispersion_cm-1": {"(ζ, 0, 0)": {"ζ = 0": [0, 0, 0, 74, 78, 90, 91, 92, 92, 146, 156, 157, 189, 216, 216, 228, 237, 237, 512, 512, 543, 548, 553, 579], "ζ = 3/8*": [17, 30, 46, 65, 72, 80, 83, 92, 94, 144, 152, 157, 191, 216, 221, 230, 233, 238, 510, 515, 543, 553, 554, 574], "ζ = 3/4*": [32, 41, 44, 60, 66, 77, 80, 85, 96, 141, 149, 154, 197, 209, 226, 231, 236, 238, 511, 517, 545, 553, 558, 564], "ζ = 9/8*": [33, 35, 39, 66, 68, 79, 79, 81, 96, 143, 147, 152, 201, 205, 226, 234, 236, 237, 511, 517, 548, 553, 556, 564], "ζ = 3/2": [30, 40, 48, 56, 67, 80, 81, 84, 96, 139, 142, 159, 200, 205, 230, 232, 235, 235, 508, 526, 540, 553, 559, 562]}, "(ζ, ζ, 0)": {"ζ = 0": [0, 0, 0, 74, 78, 90, 91, 92, 92, 146, 156, 157, 189, 216, 216, 228, 237, 237, 512, 512, 543, 548, 553, 579], "ζ = 1/6*": [13, 23, 38, 68, 77, 79, 88, 90, 95, 145, 152, 157, 190, 216, 219, 230, 234, 238, 510, 514, 543, 551, 553, 576], "ζ = 1/4*": [19, 33, 50, 63, 71, 80, 82, 88, 95, 143, 149, 158, 192, 216, 222, 231, 232, 238, 509, 517, 542, 553, 554, 572], "ζ = 1/3*": [25, 41, 50, 58, 74, 76, 81, 85, 95, 141, 145, 158, 194, 213, 226, 231, 232, 238, 508, 521, 541, 553, 557, 568], "ζ = 1/2": [30, 40, 48, 56, 67, 80, 81, 84, 96, 139, 142, 159, 200, 205, 230, 232, 235, 235, 508, 526, 540, 553, 559, 562]}, "(0, 0, ζ)": {"ζ = 0": [0, 0, 0, 74, 74, 91, 92, 92, 99, 147, 156, 156, 189, 189, 216, 237, 237, 251, 512, 512, 543, 543, 553, 582], "ζ = 3/8*": [17, 17, 39, 75, 75, 87, 87, 88, 92, 147, 157, 157, 190, 190, 215, 237, 237, 249, 509, 509, 548, 548, 553, 579], "ζ = 3/4": [28, 28, 44, 72, 72, 78, 80, 80, 94, 146, 153, 153, 197, 197, 219, 236, 236, 243, 509, 509, 552, 552, 553, 571], "ζ = 9/8*": [37, 37, 37, 68, 68, 78, 79, 79, 98, 143, 147, 147, 206, 206, 229, 234, 234, 235, 517, 517, 551, 551, 553, 561], "ζ = 3/2": [47, 47, 50, 61, 61, 74, 80, 80, 100, 140, 145, 145, 210, 210, 231, 231, 232, 234, 524, 524, 547, 547, 554, 556]}}, "density_of_states": {"bin_width_cm-1": 40, "percent_of_modes": [6, 20, 12, 12, 4, 20, 2, 0, 0, 0, 0, 0, 7, 14, 4]}, "mean_frequency_cm-1": 234, "mean_frequency_by_element_cm-1": {"Rb": 71, "Bi": 149, "F": 275}, "debye_temperature_of_the_mean_frequency_K": 449, "widest_gap_cm-1": 256, "branch_groups": [{"branches": 9, "range_cm-1": [0, 100], "kinetic_energy_percent": {"F": 44, "Rb": 33, "Bi": 23}}, {"branches": 3, "range_cm-1": [139, 163], "kinetic_energy_percent": {"F": 99}}, {"branches": 6, "range_cm-1": [189, 251], "kinetic_energy_percent": {"F": 91}}, {"branches": 2, "range_cm-1": [507, 526], "kinetic_energy_percent": {"F": 100}}, {"branches": 4, "range_cm-1": [540, 582], "kinetic_energy_percent": {"F": 89, "Bi": 11}}], "zero_point_energy_meV_per_atom": 43.5, "vibrational_free_energy_meV_per_atom": {"50 K": 42, "100 K": 37, "200 K": 17, "298 K": -12, "600 K": -143, "1000 K": -374}, "vibrational_entropy_J_per_K_mol_atoms": {"50 K": 5.7, "100 K": 13.4, "200 K": 24.8, "298 K": 32.9, "600 K": 49.0, "1000 K": 61.4}, "isochoric_heat_capacity_J_per_K_mol_atoms": {"50 K": 8.2, "100 K": 13.8, "200 K": 19.1, "298 K": 21.6, "600 K": 23.9, "1000 K": 24.6}, "isochoric_specific_heat_at_298_K_J_per_g_K": 0.422, "mean_on_site_force_constant_N_per_m": {"Rb": 28, "Bi": 669, "F": 124}, "rms_displacement_along_one_axis_at_298_K_Å": {"Rb": 0.163, "Bi": 0.133, "F": 0.183}, "rms_displacement_along_one_axis_at_0_K_Å": {"Rb": 0.056, "Bi": 0.038, "F": 0.077}, "rms_displacement_by_axis_at_298_K_Å": {"Rb": {"c": 0.169, "perpendicular to c": 0.16}, "Bi": {"c": 0.146, "perpendicular to c": 0.127}, "F": {"c": 0.202, "perpendicular to c": 0.173}}}, "structure": {"cell": {"a": 7.713, "c": 7.796}, "sites": [["Rb", "3a", 0, 0, 0], ["Bi", "3b", 0, 0, 0.5], ["F", "18f", 0.0551, 0.2301, 0.6543]], "relaxed_in": "r²SCAN", "starting_structure": "a calculated one from the Materials Project"}, "ground_state": {"method": "r²SCAN", "program": "dft", "energy_above_hull_meV_per_atom": 0, "magnetic_order": "none"}, "notes_on_the_results": {"notes": ["The zone's boundary is listed only where a wave doubles the cell. The softest mode there has 51% of its kinetic energy on Bi, 25% on F and 24% on Rb, and moves the atoms mostly along c."]}, "run_times": {"this_property": ["r²SCAN single point, 43 runs: from 9 s (8 atoms, 128 k-points) to 35 s (16 atoms, 4×4×4 k-mesh) on 4 vCPUs (AMD EPYC), summing to 16 min.", "r²SCAN single point, 16 runs (32 atoms, 32 k-points): 14 to 25 s each on 16 vCPUs (AMD EPYC), summing to 4.9 min.", "r²SCAN DFPT permittivity and Born charges with their ground state (8 atoms, 81 k-points, further k-points of its own for the field's response): 8 s on 16 vCPUs (AMD EPYC).", "phonopy, phonon spectrum and thermal properties from given force constants (8 atoms): 2 s on 4 vCPUs (AMD EPYC).", "phonopy, phonon density of states from given force constants (8 atoms): 2 s on 4 vCPUs (AMD EPYC).", "phonopy, phonon dispersion from given force constants (8 atoms): 2 s on 4 vCPUs (AMD EPYC).", "Together these used 2.4 vCPU-hours."]}}